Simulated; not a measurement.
{"formula": "LaBi3Ni4O12", "space_group": "P1", "property": "magnetic ordering temperature, exchange couplings and magnons", "method": {"name": "r²SCAN linear response, with a classical Monte Carlo", "program": "The DFT code and UppASD 6.0.2", "known_error": "On insulators it came within a fifth of the measured ordering temperature for 10 of 16 in our first test, but within a quarter for only 3 of 11 in a second, where it gave 0.5 to 5 times the measured one."}, "notes": ["The spins are turned slightly, with all the electrons free to relax, and the energy is mapped on E = −Σ J e·e over pairs of unit vectors, so a positive J favours parallel spins.", "The response is on a k-mesh of 108 points, with 212 empty bands and a smearing of 0.05 eV.", "The response leaves out the U with which the crystal was relaxed.", "The Curie–Weiss temperature is much rougher than an ordering temperature, and can have the wrong sign where couplings compete.", "A coupling's neighbours are the number of such pairs that an atom of its first site has, on average.", "With the same couplings, quantum spins S would have mean-field and Curie–Weiss temperatures (S + 1)/S times as large as these classical ones.", "For Cr, Mn, Fe and Ni, r²SCAN's couplings are about 1.1 to 1.7 times too strong (judging by Alaei et al., arXiv:2504.15764). Classical spins order too low, which partly hides that in the temperature.", "An element's sites are numbered as they come in the structure.", "The values leave out spin–orbit coupling.", "The remaining notes are on the crystal's structure and ground state.", "In our tests on oxides of divalent Mn or Ni, the gap in r²SCAN with a U was mostly too narrow, by up to 1.8 eV.", "r²SCAN+U can choose the wrong magnetic order, or give one to a crystal that really has none."], "values": {"curie_temperature_K": 286, "mean_field_temperature_K": 397, "curie_weiss_temperature_K": -376, "model_keeps_the_order": true, "magnon_bandwidth_meV": 123, "mean_spins_with_what_they_induce_μB": {"Ni1": 1.84, "Ni2": 1.83, "Ni3": 1.84, "Ni4": 1.84}, "chief_couplings": [{"pair": "Ni1–Ni3", "distance_Å": 3.82, "neighbours": 1, "spins": "opposed", "J_meV": -9.9}, {"pair": "Ni1–Ni3", "distance_Å": 3.89, "neighbours": 1, "spins": "opposed", "J_meV": -20.2}, {"pair": "Ni1–Ni3", "distance_Å": 3.93, "neighbours": 1, "spins": "opposed", "J_meV": -14.4}, {"pair": "Ni1–Ni3", "distance_Å": 3.95, "neighbours": 1, "spins": "opposed", "J_meV": -15.6}, {"pair": "Ni1–Ni2", "distance_Å": 3.84, "neighbours": 1, "spins": "opposed", "J_meV": -21.0}, {"pair": "Ni3–Ni4", "distance_Å": 3.85, "neighbours": 1, "spins": "opposed", "J_meV": -15.5}, {"pair": "Ni3–Ni4", "distance_Å": 3.94, "neighbours": 1, "spins": "opposed", "J_meV": -17.2}, {"pair": "Ni2–Ni4", "distance_Å": 3.85, "neighbours": 1, "spins": "opposed", "J_meV": -14.1}, {"pair": "Ni2–Ni4", "distance_Å": 3.9, "neighbours": 1, "spins": "opposed", "J_meV": -22.7}, {"pair": "Ni2–Ni4", "distance_Å": 3.92, "neighbours": 2, "spins": "opposed", "J_meV": -17.8}]}, "structure": {"cell": {"a": 5.378, "b": 5.646, "c": 7.785, "alpha": 91.7, "beta": 90.21, "gamma": 90.4}, "sites": [["La", "1a", 0.0048, -0.0038, -0.0022], ["Bi", "1a", 0.0214, 0.1122, 0.4763], ["Bi", "1a", 0.4842, 0.6263, 0.4996], ["Bi", "1a", 0.5298, 0.4982, 0.959], ["Ni", "1a", 0.0098, 0.5466, 0.2459], ["Ni", "1a", 0.0154, 0.5573, 0.7394], ["Ni", "1a", 0.5161, 0.0576, 0.2469], ["Ni", "1a", 0.5224, 0.0596, 0.7411], ["O", "1a", 0.1556, 0.5835, 0.9937], ["O", "1a", 0.2071, 0.8526, 0.3026], ["O", "1a", 0.2324, 0.8354, 0.6728], ["O", "1a", 0.3235, 0.3702, 0.3286], ["O", "1a", 0.3511, 0.3811, 0.6958], ["O", "1a", 0.4337, 0.1342, 0], ["O", "1a", 0.6216, 0.9824, 0.4897], ["O", "1a", 0.6919, 0.7078, 0.1632], ["O", "1a", 0.7074, 0.756, 0.8021], ["O", "1a", 0.8093, 0.2847, 0.8188], ["O", "1a", 0.8511, 0.216, 0.224], ["O", "1a", 0.8623, 0.5294, 0.4949]], "relaxed_in": "r²SCAN+U (U = 2.4 eV on Ni)", "starting_structure": "a calculated one from the Materials Project"}, "ground_state": {"method": "r²SCAN+U", "program": "dft", "energy_above_hull_meV_per_atom": 36, "magnetic_order": "ferrimagnetic"}, "notes_on_the_results": {"notes": ["In this calculation it is an insulator.", "All of one atom's couplings add up to: Ni1 +95.8, Ni2 +110, Ni3 +97.1, Ni4 +106 meV. In such a sum each counts as positive where it favours this order. The model fades them out between 7 and 14 Å, and each sum is of the faded ones, though the chief couplings are given whole. Couplings that aren't listed change these sums markedly. In the model, parallel spins lie 100 meV per spin above this order, with the structure held.", "In the model this order is stable against every small turn, so no spiral, canting or other order lies lower.", "The magnons are from linear spin-wave theory without anisotropy, and long waves travel at 41 km/s.", "The remaining notes are on the crystal's structure and ground state.", "Its opposed Ni moments are equal, as in an antiferromagnet, and it counts as ferrimagnetic only because no symmetry relates their sites."]}, "run_times": {"this_property": ["r²SCAN single point (20 atoms, 64 k-points, spin-polarised, light settings): 22 s on 16 vCPUs (AMD EPYC).", "r²SCAN single point with exchange couplings (20 atoms, 108 k-points, spin-polarised): 18 min on 16 vCPUs (AMD EPYC).", "UppASD, classical Heisenberg Monte Carlo temperature scan with the model's ground state and spin waves (4 spins and 380 couplings per cell, supercells of some thousands of spins): 21 s on 16 vCPUs (AMD EPYC).", "Together these used 4.9 vCPU-hours."]}}